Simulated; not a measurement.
{"formula": "SrZrGe2O7", "space_group": "C2", "property": "Raman spectrum", "method": {"name": "harmonic modes at Γ, from force constants, Born charges and Raman tensors by perturbation theory in r²SCAN, with Placzek's formula for a powder's areas at 532 nm and 300 K, off resonance", "program": "The DFT code, with our own scripts for the modes, their symmetries and their areas", "known_error": "In our tests on 40 insulators, half of 110 measured Raman lines were met within 1.4%, and nine in ten within 7%; the line of largest area was the one that is measured strongest in 8 of 10 crystals (whose spectra we took from memory), and no efficiency was set against a measured one."}, "notes": ["Strongest means of largest area. Widths aren't calculated, and a narrow line may stand taller.", "Only a few kinds of bond are examined in naming a mode's motion, so it may also stretch others.", "Stability away from Γ wasn't calculated.", "The remaining notes are on the crystal's structure and ground state.", "The gap in r²SCAN is typically 20 to 30% too narrow, by our tests."], "structure": {"cell": {"a": 7.211, "b": 8.888, "c": 4.859, "beta": 100.09}, "sites": [["Sr", "2a", 0, 0, 0], ["Zr", "2a", 0, 0.5952, 0], ["Ge", "4c", 0.2166, 0.2725, 0.4275], ["O", "2b", 0, 0.1961, 0.5], ["O", "4c", 0.1225, 0.7788, 0.2642], ["O", "4c", 0.1776, 0.4395, 0.2353], ["O", "4c", 0.2182, 0.6301, 0.7848]], "relaxed_in": "r²SCAN", "starting_structure": "a calculated one from the Open Quantum Materials Database"}, "values": {"lines_allowed_by_symmetry": 30, "strongest_line_cm-1": 517, "strongest_line_percent_of_area": 14, "strongest_line_efficiency_1e-9_per_cm_per_sr": 47, "total_efficiency_1e-9_per_cm_per_sr": 340, "lines": [{"frequency_cm-1": 60, "symmetry": "B", "area_percent_of_strongest": 17, "kinetic_energy_and_motion": "Sr 73%"}, {"frequency_cm-1": 114, "symmetry": "B", "area_percent_of_strongest": 4, "kinetic_energy_and_motion": "O 56%, Ge 23%"}, {"frequency_cm-1": 130, "symmetry": "A", "area_percent_of_strongest": 46, "kinetic_energy_and_motion": "O 45%, Sr 27%, Ge 19%"}, {"frequency_cm-1": 146, "symmetry": "A", "area_percent_of_strongest": 16, "kinetic_energy_and_motion": "O 59%, Ge 28%; bends Ge₂O₇ groups"}, {"frequency_cm-1": 154, "symmetry": "B", "area_percent_of_strongest": 4, "kinetic_energy_and_motion": "O 58%, Ge 22%, Sr 17%; bends Ge₂O₇ groups"}, {"frequency_cm-1": 164, "symmetry": "B", "area_percent_of_strongest": 17, "kinetic_energy_and_motion": "O 48%, Sr 32%"}, {"frequency_cm-1": 199, "symmetry": "A", "area_percent_of_strongest": 21, "kinetic_energy_and_motion": "O 60%, Zr 23%, Ge 15%; bends Ge₂O₇ groups"}, {"frequency_cm-1": 208, "symmetry": "B", "area_percent_of_strongest": 6, "kinetic_energy_and_motion": "O 40%, Zr 33%, Ge 23%"}, {"frequency_cm-1": 224, "symmetry": "A", "area_percent_of_strongest": 6, "kinetic_energy_and_motion": "O 40%, Sr 30%, Ge 29%"}, {"frequency_cm-1": 247, "symmetry": "B", "area_percent_of_strongest": 8, "kinetic_energy_and_motion": "O 60%, Zr 35%"}, {"frequency_cm-1": 271, "symmetry": "B", "area_percent_of_strongest": 9, "kinetic_energy_and_motion": "O 73%, Ge 23%; bends Ge₂O₇ groups"}, {"frequency_cm-1": 289, "symmetry": "A", "area_percent_of_strongest": 15, "kinetic_energy_and_motion": "O 37%, Zr 36%, Ge 25%"}, {"frequency_cm-1": 302, "symmetry": "A", "area_percent_of_strongest": 6, "kinetic_energy_and_motion": "O 79%, Ge 15%; bends Ge₂O₇ groups"}, {"frequency_cm-1": 313, "symmetry": "B", "area_percent_of_strongest": 5, "kinetic_energy_and_motion": "O 78%, Zr 16%; bends Ge₂O₇ groups"}, {"frequency_cm-1": 321, "symmetry": "B", "area_percent_of_strongest": 5, "kinetic_energy_and_motion": "O 44%, Ge 26%, Sr 16%"}, {"frequency_cm-1": 335, "symmetry": "A", "area_percent_of_strongest": 10, "kinetic_energy_and_motion": "O 69%, Ge 30%; bends Ge₂O₇ groups"}, {"frequency_cm-1": 345, "symmetry": "B", "area_percent_of_strongest": 9, "kinetic_energy_and_motion": "O 57%, Ge 25%, Zr 16%"}, {"frequency_cm-1": 376, "symmetry": "A", "area_percent_of_strongest": 14, "kinetic_energy_and_motion": "O 58%, Ge 35%; bends Ge₂O₇ groups"}, {"frequency_cm-1": 398, "symmetry": "A", "area_percent_of_strongest": 60, "kinetic_energy_and_motion": "O 96%; bends Ge₂O₇ groups"}, {"frequency_cm-1": 400, "symmetry": "B", "area_percent_of_strongest": 55, "kinetic_energy_and_motion": "O 88%; bends Ge₂O₇ groups"}, {"frequency_cm-1": 457, "symmetry": "A", "area_percent_of_strongest": 10, "kinetic_energy_and_motion": "O 67%, Ge 33%; stretches Ge–O symmetrically"}, {"frequency_cm-1": 479, "symmetry": "B", "area_percent_of_strongest": 7, "kinetic_energy_and_motion": "O 78%; bends Ge₂O₇ groups"}, {"frequency_cm-1": 517, "symmetry": "A", "area_percent_of_strongest": 100, "kinetic_energy_and_motion": "O 94%; bends Ge₂O₇ groups"}, {"frequency_cm-1": 720, "symmetry": "B", "area_percent_of_strongest": 19, "kinetic_energy_and_motion": "O 87%; stretches Ge–O antisymmetrically"}, {"frequency_cm-1": 732, "symmetry": "A", "area_percent_of_strongest": 39, "kinetic_energy_and_motion": "O 88%; stretches Ge–O antisymmetrically"}, {"frequency_cm-1": 744, "symmetry": "B", "area_percent_of_strongest": 46, "kinetic_energy_and_motion": "O 85%, Ge 15%; stretches Ge–O antisymmetrically"}, {"frequency_cm-1": 761, "symmetry": "B", "area_percent_of_strongest": 44, "kinetic_energy_and_motion": "O 89%; stretches Ge–O"}, {"frequency_cm-1": 781, "symmetry": "A", "area_percent_of_strongest": 47, "kinetic_energy_and_motion": "O 85%; stretches Ge–O antisymmetrically"}, {"frequency_cm-1": 857, "symmetry": "B", "area_percent_of_strongest": 10, "kinetic_energy_and_motion": "O 98%; stretches Ge–O"}, {"frequency_cm-1": 870, "symmetry": "A", "area_percent_of_strongest": 62, "kinetic_energy_and_motion": "O 97%; stretches Ge–O symmetrically"}], "optical_modes_by_where_symmetry_allows_them": {"Raman and infrared": "14A + 16B"}, "mean_electronic_permittivity": 3.43}, "ground_state": {"method": "r²SCAN", "program": "dft", "energy_above_hull_meV_per_atom": 12, "magnetic_order": "none"}, "notes_on_the_results": {"notes": ["In the vibration at 517 cm⁻¹, with the largest move of an atom taken as 0.1 Å, the first-order changes of length include +0.01 to +0.04 Å for Ge–O (1.73 to 1.79 Å long, and changing most at 1.79), −0.01 to +0.06 Å for Zr–O (2.06 to 2.17 Å long, and changing most at 2.06) and −0.10 to −0.02 Å for Sr–O (2.41 to 2.82 Å long, and changing most at 2.41).", "For the three strongest lines, the sites with at least 15% of the kinetic energy are: O4 (66%) in the A line at 517 cm⁻¹; O4 (40%), O3 (31%) and O2 (27%) in the A line at 870 cm⁻¹; O2 (36%), O3 (23%) and O1 (22%) in the A line at 398 cm⁻¹. An element's sites are numbered in the structure's order.", "Polar modes are given at their transverse frequencies, with only the Raman area that is scattered within about 15 cm⁻¹ of those. Their longitudinal and oblique waves scatter at other frequencies, up to 884 cm⁻¹, and are left out of the lines, the total and the shares."]}, "run_times": {"this_property": ["r²SCAN DFPT Γ-point phonons, permittivity and Born charges with their ground state (11 atoms, 64 k-points, further k-points of its own for the field's response): 27 s on 16 vCPUs (AMD EPYC).", "r²SCAN DFPT Raman tensors and χ⁽²⁾ with their ground state (11 atoms, 36 k-points, 80-point k-mesh for the density and further k-points of its own for the field's response): 53 s on 16 vCPUs (AMD EPYC).", "Together these used 21 vCPU-minutes."]}}